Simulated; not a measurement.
{"formula": "Ba2In7Al", "space_group": "P-4m2", "property": "relaxed structure and formation energy", "method": {"name": "r²SCAN", "program": "dft", "known_error": "On alloys and other crystals with few anions or none in our tests, it missed measured formation enthalpies by 0.05 eV per atom and volumes by 1.5% on average. Its competing phases and elements may have used any of our builds. Put on one zero, their energies agreed within 0.13 meV per atom in nine of ten, but about one magnetic run in fifty ended in another state."}, "notes": ["A learned potential took the relaxation's first steps, and DFT finished it. No distortion of lower symmetry was looked for, except any that an order of spins or orbitals brings, so the crystal may be unstable against one.", "The hull is built from a list of measured and predicted phases of these elements, in the same method. Most of those were relaxed by a learned potential and then loosely by DFT, which in a few left the potential's cell as it was.", "The states at the Fermi level are averaged over about 0.1 eV.", "A label such as In1 counts that element's sites, in the structure's order.", "The formation energy is relative to bcc Ba, tetragonal In and fcc Al.", "Our list of phases has no other structure of this formula, so none was compared."], "values": {"formation_energy_eV_per_atom": -0.467, "energy_above_hull_meV_per_atom": 17, "cohesive_energy_eV_per_atom": 2.91, "band_gap_eV": 0.0, "states_at_fermi_level_per_eV_per_atom": 0.22, "unenhanced_sommerfeld_coefficient_mJ_per_K2_per_mol_of_atoms": 0.52, "density_g_per_cm3": 6.23, "volume_Å3_per_atom": 29.44, "magnetic_order": "none", "dimensions_of_bonding": 3, "is_polar": false, "nearest_neighbours_Å": {"In–In": 2.84, "In–Al": 2.91, "Ba–In": 3.78}, "neighbours": {"Ba": "14 In (8 at 3.78, 2 at 3.85 and 4 at 3.93 Å) and 2 Al at 3.85 Å", "In1 and In2": "8 In (4 at 2.97 and 4 at 3.50 Å) and 4 Ba at 3.93 Å [distorted cuboctahedron]", "In3": "4 In at 2.91 Å, 4 Al at 3.50 Å and 4 Ba at 3.85 Å", "In4": "3 In (1 at 2.84 and 2 at 2.91 Å), 2 Al at 2.91 Å and 4 Ba at 3.78 Å", "In5": "5 In (1 at 2.84 and 4 at 2.97 Å) and 4 Ba at 3.78 Å", "Al": "8 In (4 at 2.91 and 4 at 3.50 Å) and 4 Ba at 3.85 Å [distorted cuboctahedron]"}, "lowest_mixture_of_other_formulas": [{"formula": "BaIn4", "space_group": "I4/mmm", "share_of_atoms": 0.875, "formation_energy_eV_per_atom": -0.513, "structure_is_from": "the Materials Project"}, {"formula": "BaAl4", "space_group": "I4/mmm", "share_of_atoms": 0.125, "formation_energy_eV_per_atom": -0.28, "structure_is_from": "the Materials Project"}], "energy_above_that_mixture_meV_per_atom": 17}, "structure": {"cell": {"a": 4.949, "c": 12.023}, "sites": [["Ba", "2g", 0, 0.5, 0.2543], ["In", "1a", 0, 0, 0], ["In", "1b", 0.5, 0.5, 0], ["In", "1c", 0.5, 0.5, 0.5], ["In", "2g", 0, 0.5, 0.6273], ["In", "2g", 0, 0.5, 0.8638], ["Al", "1d", 0, 0, 0.5]], "relaxed_in": "r²SCAN", "before_relaxation": {"source": "a calculated one from the Alexandria database", "space_group": "P-4m2", "cell": {"a": 4.959, "c": 12.25}, "sites": [["Ba", "2g", 0, 0.5, 0.2547], ["In", "1a", 0, 0, 0], ["In", "1b", 0.5, 0.5, 0], ["In", "1c", 0.5, 0.5, 0.5], ["In", "2g", 0, 0.5, 0.6275], ["In", "2g", 0, 0.5, 0.8627], ["Al", "1d", 0, 0, 0.5]]}}, "notes_on_the_results": {"notes": ["The relaxed crystal is itself among the listed phases, one from Alexandria.", "No moments survive from a start with parallel spins.", "Its electrons could fill whole bands, but these overlap the next by at least 0.78 eV."]}, "run_times": {"relaxation_and_ground_state": ["The learned potential PET-MAD, first guess at the structure, which DFT may not use (10 atoms): 13 s on 4 vCPUs (AMD EPYC).", "r²SCAN single point, 4 runs (10 atoms): from 10 s (100 k-points, light settings) to 21 s (294 k-points) on 4 vCPUs (AMD EPYC), summing to 62 s.", "r²SCAN relaxation (10 atoms, 128 k-points, 5 steps): 9 s on 16 vCPUs (AMD EPYC).", "r²SCAN single point with band energies (10 atoms, 144 k-points, bands at 102 k-points): 16 s on 16 vCPUs (AMD EPYC).", "Together these used 12 vCPU-minutes."]}}